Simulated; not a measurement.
{"formula": "Tl2Cu(SeO3)2", "space_group": "C2/m", "property": "orbital make-up of the electronic states", "method": {"name": "r²SCAN+U+rVV10 (U = 3 eV on Cu), with Löwdin's projections of the states", "program": "our DFT code", "known_error": "In our tests on eleven compounds of Cr to Ni, VASP's U, which acts on other orbitals than our DFT code's, gave the d states 1 to 9 points more of the valence edge, in one made the lowest empty state another band's, and moved the d states' centre up by up to 0.4 eV and the anion's p down by up to 0.6 in the five where those were compared, while another choice of orbitals often changes a share by 10 to 60% of itself."}, "notes": ["Our DFT code projects the states on free atoms' orbitals, made orthogonal by Löwdin's method, and our own script averages over energy, so counts and shares are approximate.", "A shell's centre is the mean energy of the middle 80% of its filled states, over all its element's atoms, and its marks are the means around their 10% and 90% points. Its count includes its share of the bonds, so a formally empty shell has one too.", "What a shell has below the lowest energy that is counted, as in the 2s bands of N, O and F, is left out, so its count can be short.", "Energies are from the valence-band top, and states are counted down to −12 eV, or −17 for Tl 6s. A shell may have gaps between its marks, so its centre is a mean and needn't be a level. Weight in a distant band can pull a mark far out, and the centre too.", "The U lowers the filled states of the shell that it acts on and raises the empty ones, so these figures depend on its size.", "The shares of the highest filled and the lowest empty state are means over any states that are degenerate with them. Those within 0.3 eV can differ, since a flatter band nearby can outweigh that state.", "The rest of the states lies in shells that aren't named, such as most elements' outer s, or in no orbital, as between the atoms. Most metals' empty p shells aren't projected on, so their neighbours' counts and shares take in part of that weight.", "These states are calculated without spin–orbit coupling, which would split Se 4p and Tl 6p.", "The remaining notes are on the crystal's structure and ground state.", "In our tests on ten oxides and oxychlorides of divalent Cu, the gap in r²SCAN with a U missed measured ones by 0.4 eV on average, and was from 1.0 too narrow to 0.4 too wide.", "r²SCAN+U+rVV10 can choose the wrong magnetic order, or give one to a crystal that really has none.", "Where Cu is beyond divalent, the gap and the moments can be false: r²SCAN with a U gave both to LaCuO₃, whose films are paramagnetic metals (Wang et al., arXiv:2504.07369, 2025)."], "caution": "The crystal's structure or ground state is in some doubt; see the notes after the results.", "values": {"filled_shells": {"Tl 6s": {"electrons_per_atom": 1.8, "centre_eV": -3.2, "lower_mark_eV": -6.1, "upper_mark_eV": -0.5}, "Tl 6p": {"electrons_per_atom": 0.7, "centre_eV": -3.2, "lower_mark_eV": -6.6, "upper_mark_eV": -1.0}, "Cu 3d": {"electrons_per_atom": 9.2, "centre_eV": -3.85, "lower_mark_eV": -5.9, "upper_mark_eV": -2.1}, "Se 4p": {"electrons_per_atom": 2.1, "centre_eV": -5.34, "lower_mark_eV": -7.3, "upper_mark_eV": -1.9}, "O 2p": {"electrons_per_atom": 4.9, "centre_eV": -3.26, "lower_mark_eV": -7.1, "upper_mark_eV": -1.1}}, "shares_within_0.3_eV_of_the_valence_band_top_percent": {"O 2p": 57, "Tl 6s": 19, "Se 4p": 7, "Cu 3d": 7, "Tl 6p": 3, "the rest": 7}, "shares_within_0.3_eV_of_the_conduction_band_bottom_percent": {"Cu 3d": 57, "O 2p": 26, "Se 4p": 7, "Tl 6p": 2, "Tl 6s": 1, "the rest": 8}, "shares_of_the_highest_filled_state_percent": {"O 2p": 61, "Tl 6s": 14, "Se 4p": 8, "Cu 3d": 7, "Tl 6p": 2, "the rest": 7}, "shares_of_the_lowest_empty_state_percent": {"Cu 3d": 52, "O 2p": 25, "Se 4p": 9, "Tl 6p": 4, "Tl 6s": 1, "the rest": 8}}, "structure": {"cell": {"a": 11.952, "b": 5.253, "c": 7.609, "beta": 128.05}, "sites": [["Tl", "4i", 0.1861, 0, 0.7404], ["Cu", "2a", 0, 0, 0], ["Se", "4i", 0.4429, 0, 0.6818], ["O", "4i", 0.378, 0, 0.1481], ["O", "8j", 0.1063, 0.2492, 0.2354]], "relaxed_in": "r²SCAN+U+rVV10 (U = 3 eV on Cu)", "starting_structure": "a calculated one from the Alexandria database"}, "ground_state": {"method": "r²SCAN+U+rVV10", "program": "our DFT code", "energy_above_hull_meV_per_atom": 39, "magnetic_order": "antiferromagnetic"}, "notes_on_the_results": {"notes": ["The remaining notes are on the crystal's structure and ground state.", "The electrons with a U may settle in several states, and this is the lowest that a search found in this cell."]}, "run_times": {"this_property": ["Our DFT code, r²SCAN+U+rVV10 single point with density of states (22 atoms, 108 k-points, 720-point k-mesh for the density of states, spin-polarised): 3.9 min on 16 vCPUs (Intel Xeon)."]}}